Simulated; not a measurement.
{"formula": "K4BiIn3O8", "space_group": "R-3m", "property": "relaxed structure and formation energy", "method": {"name": "r²SCAN", "program": "dft", "known_error": "On oxides and halides in our tests, it missed measured formation enthalpies by 0.07 eV per atom and volumes by 1% on average. Its competing phases and elements may have used any of our builds. Put on one zero, their energies agreed within 0.13 meV per atom in nine of ten, but about one magnetic run in fifty ended in another state."}, "notes": ["A learned potential took the relaxation's first steps, and DFT finished it. No distortion of lower symmetry was looked for, except any that an order of spins or orbitals brings, so the crystal may be unstable against one.", "The values with spin–orbit coupling rest on a further run, with no atom moved. All the others leave it out. In our tests on four compounds of Pb, formation energies lay 0.12 eV per atom below measured enthalpies on average without the coupling, and 0.03 below with it.", "The hull is built from a list of measured and predicted phases of these elements, in the same method. Most of those were relaxed by a learned potential and then loosely by DFT, which in a few left the potential's cell as it was.", "Without spin–orbit coupling, which lowers free atoms of Tl, Pb, Bi and Po, the cohesive energy is too high.", "A label such as K1 counts that element's sites, in the structure's order.", "The formation energy is relative to bcc K, rhombohedral Bi, tetragonal In and O₂ molecules.", "Our list of phases has no other structure of this formula, so none was compared.", "The gap of an oxide of Zn, Cd, In or tetravalent Sn in r²SCAN is often half the real one."], "caution": "Some of these results are doubtful; see the notes after them.", "structure": {"cell": {"a": 6.778, "c": 18.389}, "sites": [["K", "3a", 0, 0, 0], ["K", "9e", 0.5, 0, 0], ["Bi", "3b", 0, 0, 0.5], ["In", "9d", 0.5, 0, 0.5], ["O", "6c", 0, 0, 0.2287], ["O", "18h", 0.158, 0.842, 0.1035]], "relaxed_in": "r²SCAN", "before_relaxation": {"source": "a calculated one from the Alexandria database", "space_group": "R-3m", "cell": {"a": 6.872, "c": 18.606}, "sites": [["K", "3a", 0, 0, 0], ["K", "9e", 0.5, 0, 0], ["Bi", "3b", 0, 0, 0.5], ["In", "9d", 0.5, 0, 0.5], ["O", "6c", 0, 0, 0.2288], ["O", "18h", 0.1589, 0.8411, 0.1032]]}}, "values": {"formation_energy_eV_per_atom": -1.687, "energy_above_hull_meV_per_atom": 48, "cohesive_energy_eV_per_atom": 3.91, "band_gap_eV": 1.95, "density_g_per_cm3": 5.71, "volume_Å3_per_atom": 15.24, "magnetic_order": "none", "formation_energy_with_spin_orbit_eV_per_atom": -1.657, "band_gap_with_spin_orbit_eV": 1.93, "dimensions_of_bonding": 3, "is_polar": false, "nearest_neighbours_Å": {"In–O": 2.23, "Bi–O": 2.36, "K–O": 2.66}, "neighbours": {"K1": "6 O at 2.66 Å", "K2": "6 O (2 at 2.74 and 4 at 2.77 Å) [KO₆ octahedron, angles 76 to 104°]", "Bi": "6 O at 2.36 Å [BiO₆ octahedron, angles 82 to 98°]", "In": "6 O (4 at 2.23 and 2 at 2.26 Å) [InO₆ octahedron, angles 82 to 98°]", "O1": "3 In at 2.26 Å and 3 K at 2.74 Å", "O2": "2 In at 2.23 Å, 1 Bi at 2.36 Å and 3 K (1 at 2.66 and 2 at 2.77 Å)"}, "shortest_distances_of_other_pairs_Å": {"K–K": 3.39, "Bi–In": 3.39, "In–In": 3.39, "K–Bi": 3.64, "K–In": 3.64}, "lowest_mixture_of_other_formulas": [{"formula": "KInO2", "space_group": "R-3m", "share_of_atoms": 0.75, "formation_energy_eV_per_atom": -1.816, "structure_is_from": "the Materials Project"}, {"formula": "KBiO2", "space_group": "C2/c", "share_of_atoms": 0.25, "formation_energy_eV_per_atom": -1.496, "structure_is_from": "the Materials Project"}], "energy_above_that_mixture_meV_per_atom": 48}, "notes_on_the_results": {"notes": ["Through its 6 O, Bi shares edges with 6 In. Through its 6 O, In shares edges with 2 Bi and 4 In. That count leaves out K.", "No moments survive from a start with parallel spins.", "Whether the band gap is direct is left open, since the calculated cell is nearly 4 copies of a smaller one, whose bands it folds together."]}, "run_times": {"relaxation_and_ground_state": ["The learned potential PET-MAD, first guess at the structure, which DFT may not use (16 atoms): 14 s on 4 vCPUs (AMD EPYC).", "r²SCAN single point, 3 runs (16 atoms): from 9 s (3×3×3 k-mesh) to 22 s (50 k-points, spin-polarised) on 4 vCPUs (Intel Xeon), summing to 50 s.", "r²SCAN relaxation (16 atoms, 50 k-points, 5 steps): 20 s on 4 vCPUs (Intel Xeon).", "r²SCAN single point with band energies, 4 runs (16 atoms, 50 k-points): from 16 s (bands at 15 k-points) to 24 s (bands at 32 k-points) on 4 vCPUs (Intel Xeon), summing to 80 s.", "r²SCAN+SOC single point with band energies (16 atoms, 3×3×3 k-mesh, bands at 10 k-points): 11 s on 16 vCPUs (Intel Xeon).", "Together these used 14 vCPU-minutes."]}}